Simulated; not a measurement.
{"formula": "Gd3SiI3", "space_group": "I4_132", "property": "band gap", "method": {"name": "HSE06, without phonons or spin–orbit coupling", "program": "dft", "known_error": "In our tests HSE06 left no gap in two magnets that are measured to have one of about 1 eV or more."}, "notes": ["The calculation keeps the crystal's symmetry, so it could miss a gap that needs orbitals or charges to order, or atoms to pair.", "The remaining notes are on the crystal's structure and ground state.", "Without a U, r²SCAN+rVV10 can turn an insulating oxide or halide with moments into a metal."], "caution": "The crystal's structure or ground state is in some doubt; see the notes after the results.", "values": {"band_gap_eV": 0.0}, "structure": {"cell": {"a": 12.116}, "sites": [["Gd", "24g", 0.125, 0.1072, 0.3572], ["Si", "8a", 0.125, 0.125, 0.125], ["I", "24h", 0.125, 0.3835, 0.8665]], "relaxed_in": "r²SCAN+rVV10", "starting_structure": "a calculated one from the Open Quantum Materials Database"}, "ground_state": {"method": "r²SCAN+rVV10", "program": "dft", "energy_above_hull_meV_per_atom": 0, "band_gap_eV": 0.0, "band_gap_with_spin_orbit_eV": 0.0, "magnetic_order": "ferrimagnetic", "kind_of_order_is_decided_in_this_method": false}, "notes_on_the_results": {"notes": ["Neither spin has a gap at the Fermi level in HSE06.", "The remaining notes are on the crystal's structure and ground state.", "The magnetic order is undecided, since the lowest states are too close to rank with confidence. Its opposed Gd moments are equal, as in an antiferromagnet, and it counts as ferrimagnetic only because the cell that was calculated lacks the symmetry that relates their sites in the structure that is given.", "In its magnetic order, a distortion shifts atoms by up to 0.03 Å, which is averaged out in the structure that is given.", "r²SCAN+rVV10 can choose the wrong magnetic order in a metal."]}, "run_times": {"this_property": ["HSE06 single point with band energies (28 atoms, 2×2×2 k-mesh, bands at 3 k-points, spin-polarised): 18 min on 32 vCPUs (Intel Xeon).", "PBEsol+U single point, 2 runs (28 atoms, 4 k-points, spin-polarised): 49 to 60 s each on 4 vCPUs (Intel Xeon).", "PBEsol+U search for the lowest filling of the orbitals (28 atoms, 4 k-points, spin-polarised, light settings): 5.6 min on 4 vCPUs (Intel Xeon).", "HSE06 single point with band energies (28 atoms, 2×2×2 k-mesh, bands at 3 k-points, spin-polarised): 7.4 min on 32 vCPUs (Intel Xeon).", "Together these used 14 vCPU-hours."]}}